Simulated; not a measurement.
{"formula": "RbNiCrCl6", "space_group": "P312", "property": "effective masses", "method": {"name": "r²SCAN+U+rVV10 without spin–orbit coupling or phonons, as the bare bands' conductivity masses, averaged over each edge's carriers at 300 K", "program": "The DFT code and BoltzTraP2 26.3.1"}, "notes": ["A carrier's mass is the harmonic mean over directions.", "The distance to the next band is the least at one k-point, among the states within 0.1 eV of the edge.", "A density-of-states mass is that of one band with both spins which would hold as many carriers.", "The moments are held in their order, which a real crystal may have lost at 300 K. Another order, even of nearly the same energy, can halve or double a heavy mass.", "These masses can depend strongly on the U, and with the same U two codes differed by a quarter in one of our tests. Real carriers in such a crystal may hop as small polarons, which are left out.", "Coordinates of k are in the reciprocal axes of the conventional cell.", "The remaining notes are on the crystal's structure and ground state.", "In our tests on five chlorides and bromides, the gap in r²SCAN with a U was up to 1.5 eV too narrow.", "r²SCAN+U+rVV10 can choose the wrong magnetic order, or give one to a crystal that really has none."], "caution": "Some of these results are doubtful; see the notes after them.", "structure": {"cell": {"a": 6.144, "c": 7.353}, "sites": [["Rb", "1a", 0, 0, 0], ["Ni", "1d", "1/3", "2/3", 0.5], ["Cr", "1f", "2/3", "1/3", 0.5], ["Cl", "6l", 0.3667, 0.0061, 0.3165]], "relaxed_in": "r²SCAN+U+rVV10 (U = 2.4 eV on Ni and 1 eV on Cr)", "starting_structure": "a calculated one from the Alexandria database"}, "values": {"electron_mass_mₑ": 17, "electron_masses_by_direction_mₑ": {"in the ab plane": 18, "along c": 14}, "electron_density_of_states_mass_mₑ": 12, "effective_density_of_conduction_states_at_300_K_per_cm3": 1.1e+21, "conduction_bottom_at": "near k = (0.33, 0.29, 0.28)", "distance_to_the_next_conduction_band_of_its_spin_eV": 0.0, "distance_to_the_conduction_bottom_of_the_other_spin_eV": 1.2, "hole_mass_mₑ": 13, "hole_masses_by_direction_mₑ": {"in the ab plane": 12, "along c": 17}, "hole_density_of_states_mass_mₑ": 12, "effective_density_of_valence_states_at_300_K_per_cm3": 9.8e+20, "valence_top_at": "near k = (0.33, 0.33, 0.02)", "distance_to_the_next_valence_band_of_its_spin_eV": 0.0, "distance_to_the_valence_top_of_the_other_spin_eV": 0.02}, "ground_state": {"method": "r²SCAN+U+rVV10", "program": "dft", "energy_above_hull_meV_per_atom": 36, "magnetic_order": "ferrimagnetic", "kind_of_order_is_decided_in_this_method": false}, "notes_on_the_results": {"notes": ["HSE06 puts the valence top near k = (0, 0, 0.1), so the holes' masses may differ from these.", "The remaining notes are on the crystal's structure and ground state.", "The magnetic order is undecided, since the lowest states are too close to rank with confidence."], "on_the_method": {"known_error": "We have no test on magnets or on bands as narrow as its electrons' and holes', whose masses depend strongly on the functional and the U, and whose real carriers often hop as small polarons."}}, "run_times": {"this_property": ["r²SCAN+U+rVV10 single point with band energies, 5 runs (9 atoms, 192 k-points, spin-polarised): from 13 s (bands at 40 k-points) to 46 s (bands at 320 k-points) on 16 vCPUs (Intel Xeon), summing to 2.2 min.", "BoltzTraP2, band interpolation and Boltzmann transport (9 atoms, 10 bands, 203 irreducible k-points): 7 s on 4 vCPUs (Intel Xeon).", "Together these used 35 vCPU-minutes."]}}